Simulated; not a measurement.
{"formula": "MnInF3", "space_group": "Ama2", "property": "a calculation that gave no result", "of": {"calculation": "magnetocrystalline anisotropy", "settings": {"functional": "r2SCAN", "self-consistent": false}}, "method": {"name": "magnetocrystalline anisotropy, for the crystal as relaxed in r²SCAN+U (U = 1.7 eV on Mn)", "program": "dft"}, "notes": ["The remaining notes are on the crystal's structure and ground state.", "In our tests on five chlorides and bromides, the gap in r²SCAN with a U was up to 1.5 eV too narrow. We have tested no fluoride, whose gap may be several eV too narrow.", "r²SCAN+U can choose the wrong magnetic order, or give one to a crystal that really has none."], "caution": "The crystal's structure or ground state is in some doubt; see the notes after the results.", "structure": {"cell": {"a": 4.039, "b": 13.65, "c": 6.732}, "sites": [["Mn", "4b", 0.25, 0.0995, 0], ["In", "4b", 0.25, 0.3737, 0.0018], ["F", "4b", 0.25, 0.1149, 0.2984], ["F", "4b", 0.25, 0.2266, 0.8555], ["F", "4b", 0.25, 0.4398, 0.4938]], "relaxed_in": "r²SCAN+U (U = 1.7 eV on Mn)", "starting_structure": "a calculated one from the Alexandria database"}, "ground_state": {"method": "r²SCAN+U", "program": "dft", "energy_above_hull_meV_per_atom": 126, "magnetic_order": "antiferromagnetic"}, "notes_on_the_results": {"notes": ["The anisotropy is not settled, since the spins' response to spin–orbit coupling comes out unstable. An unstable response may be the method's fault, or the calculated collinear order may be no minimum.", "The remaining notes are on the crystal's structure and ground state.", "Another structure of this formula, one from the Materials Project in space group R3m, lies 72 meV per atom below the crystal."]}, "run_times": {"this_calculation": ["r²SCAN single point with force-theorem magnetic anisotropy, stopped by an error, 3 runs (20 atoms, 36 k-points, spin-polarised): 59 s to 1.7 min each on 16 vCPUs (Intel Xeon), summing to 4.0 min."]}}